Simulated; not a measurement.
{"film": "amorphous In–Ga–Zn oxide (In:Ga:Zn = 2:1:1)", "defect": "one H in an oxygen vacancy", "method": "Plane-wave PAW DFT in VASP 6.6.1, with the potentials In_d, Ga_d_GW, Zn, O and H, at 450 eV, in a periodic amorphous cell of about 72 metal atoms, made self-consistent at the one k-point (¼, ¼, ¼). Each run begins with a rough one in PBEsol, which in a charged cell gives a BRMIX warning, as it starts from neutral atoms. Every run is a single point at a structure that r²SCAN relaxed in our DFT code, in a cell that a learned potential had quenched. A defect's structure is a minimum from a search about one site. It needn't be the lowest there, nor its charge the stable one. The cell has one defect for about 100 O, and a uniform background cancels any charge. Its O are matched to the perfect film's by the least movement, which also names any vacant site, and a distance from the defect is from the nearest of that site and its H. r²SCAN and LAK are meta-GGAs, and HSE06 is a screened hybrid. A shift is a core electron's binding energy, as XPS sees it, less its element's mean in the perfect cell. An initial-state shift has no hole, and is that of the depth of r²SCAN's 1s level, for the metals too. A shift with the hole comes from the cost in total energy of taking an electron from one atom's O 1s, In 3d, Ga 2p or Zn 2p shell and out of the cell, while the valence electrons relax, without spin, and the atoms and the other core electrons are held. That cost less the 1s level's depth is set against its mean over eight O, or two atoms of that metal, drawn at random from the perfect cell, and the difference is added to the initial-state shift. A defect's cell is aligned with the perfect one on the levels of the half of the atoms that lie furthest from the defect. The atoms described are any hydroxyl's O, the nearest metal to any H on metal and, where electrons are trapped, the nearby metal or pair of metals whose spheres gain most s electrons in r²SCAN. Beside an H, those must also match the metals that hold the electrons in our DFT code. If that leaves no O or no metal, the most changed one is added, which is that within 4 Å whose 1s level the defect moves most, up or down. In, Ga and Zn count as bonded to O within 2.65, 2.35 and 2.5 Å, and to H within 2.45, 2.2 and 2.25, and H to O within 1.3.", "film's_making": "The film is modelled by 8 cubic, periodic and stoichiometric cells of 171 atoms, with no surface and no hydrogen of their own. A learned potential cooled each from a melt, at 10 K/ps from 1,900 to 700 K, at no pressure. r²SCAN relaxed the cells to zero pressure, though a cube keeps a shear stress of about 1 GPa, and aged them: it put a vacancy (neutral, and +2) or a proton at each O, or a hydride beside each metal atom, relaxed, undid that and relaxed again, and kept any form that was over 0.04 eV lower with no O–O or metal–metal bond. A wider search can still find lower ones. A sputtered or ALD film isn't made so, and its structure may differ.", "known_errors": "An initial-state shift can have the wrong sign beside a defect: in our first 450 or so defects, r²SCAN's hole added 0.4 to 1.0 eV at a hydroxyl, and took 0.3 to 1.0 eV from a metal with trapped electrons, 0.2 ± 0.1 from a hydride's metal and 0.1 ± 0.2 from an O beside a vacancy. Beside a charged defect that was alone, with no free carriers, the shifts would be roughly 0.2 eV higher for each positive charge and lower for each negative one, which can be 100% of them, and that isn't added. The few drawn atoms leave the zero of the shifts with a hole unsure by about 0.04 eV, or 8% of a shift of 0.5 eV. In five defects' cells, a cutoff of 600 eV or four k-points moved r²SCAN's shifts by at most 0.01 eV, or 2% of their mean size. Between gases, such shifts were within about 5% of those of PySCF with all electrons, though each metal had only two or three gases. No larger cell was tried, and no second code has repeated a film.", "lab_check": "Against hydroxyls' measured O 1s shifts in eight crystalline hydroxides and oxyhydroxides, r²SCAN's were 14% (0.16 eV) off on average, mostly too small, which passes our bar of 25%. LAK's and HSE06's were 12% off. In amorphous InGaZnO₄, ZnGa₂O₄ and ZnAl₂O₄, seven separations of O 1s from a metal's line, less the same in that metal's own oxide, were 92% (0.23 eV) off in r²SCAN, which misses that bar, though the sources themselves scatter by 0.1 to 0.3 eV. The shifts of metal–metal bonds in GaSe and InSe had the right sign and were 33% too small, but are too few for a test. No shift at a vacancy or a hydride was checked.", "series": "XPS shifts: single H atoms in oxygen vacancies in amorphous In–Ga–Zn oxide (In:Ga:Zn = 2:1:1)", "cell": {"name": "cell 4, site 132", "atoms_with_no_defect": "In36 Ga18 Zn18 O99", "side_Å": 13.0, "film's_density_g/cm³": 6.1}, "charge": "+1", "hydrogen_is": "H on metal", "metals_about_the_vacant_site_in_the_perfect_film": "InGaZn2", "atoms_within_4_Å_of_the_defect_or_described_below,_by_their_numbers_in_this_cell,_xyz_in_Å": "the vacant site: -0.56 -0.48 -0.54; H 170: 0.00 0.00 0.00; Zn 57: -1.09 0.76 1.07; O 93: -1.05 -1.49 -1.88; In 10: 1.07 -0.34 -1.43; Zn 67: -1.85 0.39 -1.73; Ga 38: -1.30 -2.59 -0.44; O 120: -2.73 0.65 -0.06; O 163: -0.11 -2.47 0.93; O 165: -0.26 0.76 -2.83; O 78: 0.25 1.95 1.83; O 134: 2.00 1.61 -1.29; O 157: 2.82 -1.11 -0.12; O 135: -2.88 -2.19 0.40; O 143: -1.68 -0.29 2.70; O 132: 1.70 -0.82 2.74; In 2: 1.97 -2.40 1.34; Zn 66: 1.74 1.08 2.77; In 25: 1.73 3.01 0.41; Zn 59: 0.65 2.35 -2.55; O 116: 2.14 -1.60 -2.60; Ga 44: -1.29 -2.76 -3.29; O 169: 3.02 1.62 1.34; O 125: -1.93 3.06 0.87; O 168: -1.27 -4.05 -1.59; O 137: -2.98 0.67 -3.26; In 30: -4.40 -0.72 -0.03; In 26: -0.04 -1.46 3.59; Ga 43: -2.84 -1.91 2.28", "atoms": [{"line": "O 1s of atom 168", "is": "the most changed O within 4 Å", "neighbours_(and_how_many_O_each_metal_has)": "Ga at 1.86 Å (4 O), Ga at 1.94 Å (5 O), Ga at 2.13 Å (5 O), Zn at 2.17 Å (5 O)", "from_the_defect_Å": 3.79, "in_the_perfect_film": "Ga at 1.87 Å (4 O), Ga at 1.89 Å (4 O), Zn at 2.05 Å (4 O)", "moved_from_there_Å": 0.69, "initial-state_shift_in_r²SCAN_eV": 0.05, "of_which_the_change_from_the_perfect_film_eV": -0.53, "shift_with_the_hole_eV": {"r²SCAN": 0.3, "LAK": 0.32, "HSE06": 0.3}}, {"line": "Zn 2p of atom 57", "is": "the nearest metal to an H on metal", "neighbours": "O at 1.95, 1.99, 2.03 and 2.46 Å; H at 1.70 Å; nearest metal Zn at 2.92 Å", "from_the_defect_Å": 1.7, "in_the_perfect_film": "O at 1.95, 2.00, 2.03 and 2.03 Å; nearest metal Zn at 2.90 Å", "moved_from_there_Å": 0.17, "initial-state_shift_in_r²SCAN_eV": 0.49, "of_which_the_change_from_the_perfect_film_eV": 0.43, "shift_with_the_hole_eV": {"r²SCAN": 0.18, "LAK": 0.2, "HSE06": 0.18}}], "other_atoms_within_4_Å": {"columns": "the atom (and its neighbours), its distance from the defect in Å, its initial-state shift in r²SCAN, and the change in that from the perfect film, in eV", "rows": ["O 93 (InGa2Zn, was InGaZn) 1.74 0.18 0.30", "In 10 (5 O and 1 H, was 5 O) 1.82 0.24 0.22", "Zn 67 (4 O, was 5 O) 1.96 0.23 0.52", "Ga 38 (4 O) 2.24 -0.19 -0.12", "O 120 (In2Zn2) 2.50 0.14 0.27", "O 163 (In2Ga) 2.52 -0.13 0.35", "O 165 (In2Zn2) 2.62 0.04 -0.05", "O 78 (In2Zn2) 2.68 -0.31 -0.12", "O 134 (In3Zn) 2.87 -0.10 -0.18", "O 157 (In3Ga) 3.04 0.10 -0.12", "O 135 (In2Ga2, was InGa2) 3.04 0.07 0.16", "O 143 (In2GaZn) 3.19 0.41 0.04", "O 132 (In2Zn) 3.33 -0.48 -0.01", "In 2 (6 O) 3.38 -0.61 0.13", "Zn 66 (4 O) 3.44 -0.43 0.03", "In 25 (6 O) 3.50 0.17 -0.04", "Zn 59 (4 O) 3.53 -0.24 -0.25", "O 116 (InGa2) 3.57 -0.02 -0.11", "Ga 44 (5 O, was 4 O) 3.65 0.21 0.31", "O 169 (In2GaZn) 3.68 0.07 -0.06", "O 125 (In3Zn, was In3) 3.72 -0.21 0.12", "O 137 (In3Zn) 3.82 0.24 0.49", "In 30 (5 O) 3.88 0.36 0.12", "In 26 (5 O) 3.88 0.07 -0.03", "Ga 43 (5 O) 3.90 0.07 0.15"]}, "initial-state_shifts_in_r²SCAN_of_the_cell's_98_O": {"mean_change_from_the_perfect_film_of_the_15_within_4_Å_eV": 0.04, "greatest_eV": {"here": 1.01, "at_the_same_sites_in_the_perfect_film": 0.82}, "number_over_+0.8_eV": {"here": 2, "at_the_same_sites_in_the_perfect_film": 1}}, "rough_addition_to_the_shifts_beside_the_defect_if_it_were_alone,_with_no_background_or_free_carriers,_as_a_point_charge_in_the_film's_calculated_static_permittivity_eV": 0.19, "mean_seconds_for_one_hole_on_16_vCPUs,_with_the_last_two_starting_from_r²SCAN's_orbitals": {"the start in PBEsol": 254, "r²SCAN": 365, "LAK": 472, "HSE06": 2360}, "run_times": ["r²SCAN ground state, with core levels and field gradients, in VASP, 2 runs (171 atoms): 772 to 977 s each on 16 vCPUs (AMD EPYC).", "single points with a core hole in r²SCAN, then LAK, then HSE06, in VASP, 2 runs (171 atoms): 2,672 to 4,233 s each on 16 vCPUs (Intel Xeon).", "LAK ground state, with core levels and field gradients, in VASP (171 atoms): 1,114 s on 16 vCPUs (AMD EPYC).", "HSE06 ground state, with core levels and field gradients, in VASP (171 atoms): 3,500 s on 16 vCPUs (AMD EPYC)."]}